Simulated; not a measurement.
{"formula": "Rb3Ho2TmTe6", "space_group": "C2/m", "property": "refractive index and optical absorption", "method": {"name": "r²SCAN+rVV10 by independent particles, moved to HSE06's gap, without excitons, local fields, phonons or spin–orbit coupling", "program": "our DFT code", "known_error": "We have no test with 4f electrons held in the core, and in our tests on 54 other crystals with direct gaps over 1.2 eV, it missed the refractive index measured below the gap by 3% on average."}, "notes": ["If p, d or f levels of Te form a band edge, spin–orbit coupling mixes them, which can brighten a weak or forbidden transition, though not one that parity forbids. The 4f electrons of Ho and Tm are held in the core, so every transition from or to them is missing, and the real crystal can absorb light below these onsets.", "Spin–orbit coupling, which is left out, may lower the onsets.", "The onsets share the error of HSE06's gap. In our tests on six semiconductors with 4f electrons in the core, HSE06's gap was narrower than the measured one, mostly an edge of absorption, by 0.35 eV on average and by up to 0.6.", "Coordinates of k are in the reciprocal axes of the conventional cell.", "The remaining notes are on the crystal's structure and ground state.", "Ho and Tm are calculated as trivalent, with their 4f electrons held in the core, so those moments and levels are left out. Their PAW files are pslibrary's, regenerated with an added f projector that was set by agreement with VASP.", "Tm's empty 4f level may really lie below the conduction band, and narrow the gap.", "The ground state leaves out spin–orbit coupling, which may narrow its gap.", "The gap in r²SCAN+rVV10 is typically 20 to 30% too narrow, by our tests."], "structure": {"cell": {"a": 7.706, "b": 13.347, "c": 8.811, "beta": 106.95}, "sites": [["Rb", "2a", 0, 0, 0], ["Rb", "4g", 0, 0.3326, 0], ["Ho", "4h", 0, 0.1666, 0.5], ["Tm", "2d", 0, 0.5, 0.5], ["Te", "4i", 0.2354, 0, 0.7003], ["Te", "8j", 0.2324, 0.3343, 0.7]], "relaxed_in": "r²SCAN+rVV10", "starting_structure": "a calculated one from the Alexandria database"}, "values": {"refractive_index_at_long_wavelengths": 2.46, "electronic_permittivity": 6.07, "refractive_index_at_589_nm": 2.73, "refractive_index_at_589_nm_by_polarisation": {"perpendicular to the ab plane": 2.56, "along b": 2.81, "along a": 2.81}, "birefringence_at_long_wavelengths": 0.145, "birefringence_at_589_nm": 0.254, "abbe_number": null, "onset_of_direct_absorption_at_1_per_μm_eV": 2.98, "onset_above_band_gap_eV": 1.01, "onset_of_direct_absorption_at_10_per_μm_eV": 3.03, "direct_absorption_at_589_nm_per_μm": 0, "efficiency_of_an_ideal_solar_cell_0.5_μm_thick_by_direct_absorption_percent": 3.0}, "ground_state": {"method": "r²SCAN+rVV10", "program": "our DFT code", "energy_above_hull_meV_per_atom": 0, "magnetic_order_without_4f_moments": "none"}, "notes_on_the_results": {"notes": ["Every transition is moved up by 0.41 eV, which makes the least direct gap 2.67 eV, as in HSE06. The band gap in HSE06 is 1.97 eV, and without phonons nothing is absorbed between the two.", "The transition across r²SCAN+rVV10's least direct gap, at a point near k = (0, 0.85, 0), is forbidden or nearly so: its Kane energy 2|p|²/m is under 0.01 eV. The first transition at that point whose mean Kane energy is 1 eV or more lies 0.52 eV higher.", "Direct absorption that is under 1 per μm, but can still matter in a thick piece, begins at the least direct gap of 2.67 eV.", "The polarisations' onsets lie close together: their spread, from where one reaches 1 per μm to where all do, is 0.01 eV.", "Up to 10 eV, the mean ε₂, smoothed by 0.1 eV, has peaks of 11 at 3.3 eV, 8.8 at 5.5 eV, 8.9 at 6.5 eV and 4.2 at 8.3 eV.", "The mean index rises by 0.3016 from 656 to 486 nm, for an Abbe number of 5.7, which doesn't count, since the crystal absorbs at or near those wavelengths.", "Sunlight (AM1.5G) offers 15.3 mA/cm² above the band gap of 1.97 eV, of which a film 500 nm thick on a mirror, with no reflection at its front, absorbs 2.1 by direct transitions. With only the radiative loss of a perfect absorber with that gap, a film's efficiency would be 3.0%. With so indirect a gap a real film also absorbs with a phonon's help, as silicon does, and could be far more efficient."]}, "run_times": {"this_property": ["Our DFT code, HSE06 single point with band energies (12 atoms, 3×3×3 k-mesh, bands at 7 k-points): 6.7 min on 16 vCPUs (Intel Xeon).", "Our DFT code, r²SCAN+rVV10 single point with independent-particle optics (12 atoms, 45 k-points, 167 bands, k·p interpolation between the k-points): 3.3 min on 4 vCPUs (Intel Xeon).", "Our DFT code, r²SCAN+rVV10 single point with independent-particle optics (12 atoms, 45 k-points, 1 k-point for the optics, 40 empty bands): 57 s on 4 vCPUs (Intel Xeon).", "Together these used 2.1 vCPU-hours."]}}